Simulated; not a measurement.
{"series": "On bare monoclinic ZrO₂(-111), one Zr atom takes one hfac after another", "what_changes": "their number", "about": "These values are gathered from the members' own records, and the series may have further members that aren't given here. A pair of members is compared in the methods that have both. The methods disagree on it if two put it in opposite orders, each by more than any stated margin, and it's otherwise too close to tell if one is within that margin. Signs are counted likewise. A percentage is null where the mean size is within the margin. Agreement between methods doesn't show that they're right.", "quantities": [{"quantity": "the energy to take up the last ligand from its acid, in eV", "methods_and_checks": ["A model of a step in thermal atomic layer etching. Materials and reagents are varied systematically, so this pair needn't be a known or workable etch. Each value is the energy of its equation's right side less the left, so a large positive one is a very unfavourable step. What isn't in square brackets is a gas. Each gas is the one written molecule, though some would condense or form dimers, as those of Al and Ga do strongly. Plane-wave PAW DFT, with no zero-point terms. Learned potentials proposed the structures, r²SCAN+rVV10 converged them, and any other method is a single point on those. RPBE has no dispersion term, so can put a state that dispersion binds, as it does a large adsorbed molecule, far too high. This sort missed our check against whether acetylacetone etches oxide powders continuously, a little or not at all, which tests only an order. Over 9 cases, the energy of an atom's whole removal from one flat face in r²SCAN+rVV10 put 7 of 20 like pairs (35%) in the measured order, where the mark was 75% and chance gives 50%. So these energies alone don't tell which oxides an acid etches. No other acid was tested. Split afterwards, 4 of 6 pairs of one valence were right, but only 3 of the other 14. The likely reason is that these energies lack the entropy of the gas that is used up, and so favour a metal that takes more ligands. With two or more ligands on the atom, one search alone can miss a far lower form. "], "members": [{"member": "1", "note": "[surface] + Hhfac → [Zr with 1 hfac, 1 H]. hfac is hexafluoroacetylacetonate.", "r²SCAN+rVV10": -3.04, "HSE06-D3(BJ)": -2.89, "rev-vdW-DF2": -2.51, "RPBE": -0.78, "ωB97M-V": -3.2}, {"member": "2", "note": "[Zr with 1 hfac, 1 H] + Hhfac → [Zr with 2 hfac, 2 H]. With 2 hfac, 1 of the surface's own O has changed site. That state's energy includes this, on which the methods can differ much. hfac is hexafluoroacetylacetonate. By a learned potential, the surface with 2 hfac on its Zr atom and 2 H on its O atoms is metastable by about 0.7 eV.", "r²SCAN+rVV10": -2.34, "HSE06-D3(BJ)": -2.24, "rev-vdW-DF2": -1.92, "RPBE": -0.16, "ωB97M-V": -2.43}, {"member": "4", "note": "One of its states wasn't found as a sound minimum, though it may have one."}], "agreement": {"margin": 0.03, "all methods but RPBE": {"on_each_member's_sign": {"agree": 2, "disagree": 0}, "on_each_pair's_order": {"agree": 1, "disagree": 0}}, "all methods": {"on_each_member's_sign": {"agree": 2, "disagree": 0}, "on_each_pair's_order": {"agree": 1, "disagree": 0}}, "HSE06-D3(BJ) against r²SCAN+rVV10": {"on_each_member's_sign": {"agree": 2, "disagree": 0}, "on_each_pair's_order": {"agree": 1, "disagree": 0}, "mean_difference": 0.125, "mean_absolute_difference_as_percent_of_the_mean_size": 4.6, "mean_absolute_difference_in_changes_between_members_as_percent_of_their_mean_size": 7.1}, "rev-vdW-DF2 against r²SCAN+rVV10": {"on_each_member's_sign": {"agree": 2, "disagree": 0}, "on_each_pair's_order": {"agree": 1, "disagree": 0}, "mean_difference": 0.475, "mean_absolute_difference_as_percent_of_the_mean_size": 17.7, "mean_absolute_difference_in_changes_between_members_as_percent_of_their_mean_size": 15.7}, "ωB97M-V against r²SCAN+rVV10": {"on_each_member's_sign": {"agree": 2, "disagree": 0}, "on_each_pair's_order": {"agree": 1, "disagree": 0}, "mean_difference": -0.125, "mean_absolute_difference_as_percent_of_the_mean_size": 4.6, "mean_absolute_difference_in_changes_between_members_as_percent_of_their_mean_size": 10.0}, "RPBE against r²SCAN+rVV10": {"on_each_member's_sign": {"agree": 2, "disagree": 0}, "on_each_pair's_order": {"agree": 1, "disagree": 0}, "mean_difference": 2.22, "mean_absolute_difference_as_percent_of_the_mean_size": 82.5, "mean_absolute_difference_in_changes_between_members_as_percent_of_their_mean_size": 11.4}}}]}